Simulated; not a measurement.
{"formula": "BaTa2O6", "space_group": "Pbam", "property": "lattice thermal conductivity", "of": {"temperature_K": 600}, "method": {"name": "the phonons' Boltzmann equation with three-phonon, four-phonon and isotope scattering, and wave-like tunnelling between branches, on forces from r²SCAN", "program": "The DFT code, phono3py 4.13 and FourPhonon 1.3, with our own scripts for the force constants", "known_error": "In our test of r²SCAN near 300 K on 7 crystals with such strongly damped phonons, it was typically a factor of 1.4 from the measured value, and mostly too low."}, "notes": ["The crystal is taken as perfectly ordered, and any mixing of its elements on one kind of site, as in a solid solution, would usually lower the conductivity, and greatly if their masses differ widely.", "The conductivity is a mean over directions, for the perfect lattice as it is at 0 K, whether or not that survives to this temperature.", "The force constants were fitted to the forces in 78 randomly displaced supercells, with Born charges found by perturbation theory with r²SCAN.", "The strongest bonds set the cubic forces' share, which says little of a loosely held atom.", "The carriers' medians are weighted by the heat that each mode carries, and that of the free path needn't be the product of the other two. These medians follow whichever modes still carry the heat, so more scattering can raise them.", "The carriers' speed along a direction is only its part that way, and the figures that name no direction are of the mean.", "Branches are counted from the lowest at each wavevector.", "The phonons' mesh has 385 wavevectors, and a listed mode's share of the heat is that of all its equivalent wavevectors together. The modes nearest Γ also stand for the longer waves that the mesh misses, so their shares, and those of the lowest frequencies, depend on the mesh.", "Tunnelling between branches is in the conductivity, and is left out of the shares of the heat and of the medians.", "The grains' walls are taken to scatter every phonon. The values by axis within one grain have the bulk crystal's tunnelling.", "An element's sites are numbered in the order in which the structure lists them.", "Wavevectors q are in the reciprocal axes of the conventional cell.", "The values leave out spin–orbit coupling.", "The remaining notes are on the crystal's structure and ground state.", "In a wide-gap oxide of Ti, V, Nb, Ta, Mo or W, the gap in r²SCAN is typically 0 to 15% below the measured edge of absorption, by our tests."], "caution": "Some of these results are doubtful; see the notes after them.", "values": {"conductivity_W_per_m_K": 2.7, "conductivity_by_axis_W_per_m_K": {"a": 1.6, "b": 1.5, "c": 4.9}, "isotopically_pure_conductivity_W_per_m_K": 2.7, "conductivity_in_100_nm_grains_W_per_m_K": 2.5, "conductivity_by_axis_within_one_100_nm_grain_W_per_m_K": {"a": 1.5, "b": 1.3, "c": 4.7}, "frequency_below_which_heat_is_carried_in_100_nm_grains_cm-1": {"50%": 109, "90%": 404}, "percent_of_heat_by_the_lowest_three_branches_in_100_nm_grains": 23, "lattice_thermal_diffusivity_mm2_per_s": 0.97, "isochoric_heat_capacity_MJ_per_m3_K": 2.77, "heat_carriers": {"median_free_path_nm": 3.2, "median_speed_km_per_s": 2.8, "median_lifetime_ps": 1.2, "percent_of_heat_capacity_that_carries_half_the_heat": 3.9}, "heat_carriers_along_the_best_direction": {"median_speed_km_per_s": 3.0, "median_lifetime_ps": 0.76, "percent_of_heat_capacity_that_carries_half_the_heat": 3.5}, "heat_carriers_along_the_worst_direction": {"median_speed_km_per_s": 1.7, "median_lifetime_ps": 3.1, "percent_of_heat_capacity_that_carries_half_the_heat": 0.38}, "frequency_below_which_heat_is_carried_cm-1": {"50%": 100, "90%": 390}, "percent_of_heat_by_frequency_cm-1": {"0 to 100": 50, "100 to 200": 22, "200 to 300": 11, "300 to 400": 8, "400 to 500": 3, "500 to 600": 2, "over 600": 5}, "percent_of_heat_by_branch": {"1": 11, "2": 12, "3": 6, "4": 3, "5": 2, "6": 2, "7 to 54": 63}, "modes_that_carry_the_most_heat": [{"branch": 2, "at": "q = (0, 1/5, 0)", "equivalent_wavevectors": 2, "frequency_cm-1": 18, "speed_km_per_s": 2.7, "lifetime_ps": 58, "percent_of_heat": 2.9}, {"branch": 2, "at": "q = (1/7, 0, 0)", "equivalent_wavevectors": 2, "frequency_cm-1": 26, "speed_km_per_s": 3.1, "lifetime_ps": 22, "percent_of_heat": 1.8}, {"branch": 2, "at": "q = (0, 0, 1/11)", "equivalent_wavevectors": 2, "frequency_cm-1": 26, "speed_km_per_s": 3.3, "lifetime_ps": 17, "percent_of_heat": 1.6}, {"branch": 2, "at": "q = (1/7, 1/5, 0)", "equivalent_wavevectors": 4, "frequency_cm-1": 31, "speed_km_per_s": 2.7, "lifetime_ps": 14, "percent_of_heat": 1.5}, {"branch": 1, "at": "q = (0, 1/5, 1/11)", "equivalent_wavevectors": 4, "frequency_cm-1": 30, "speed_km_per_s": 3.0, "lifetime_ps": 11, "percent_of_heat": 1.4}, {"branch": 3, "at": "q = (1/7, 0, 0)", "equivalent_wavevectors": 2, "frequency_cm-1": 40, "speed_km_per_s": 4.9, "lifetime_ps": 5.8, "percent_of_heat": 1.3}, {"branch": 3, "at": "q = (0, 1/5, 0)", "equivalent_wavevectors": 2, "frequency_cm-1": 28, "speed_km_per_s": 4.1, "lifetime_ps": 11, "percent_of_heat": 1.2}, {"branch": 1, "at": "q = (0, 0, 1/11)", "equivalent_wavevectors": 2, "frequency_cm-1": 21, "speed_km_per_s": 2.4, "lifetime_ps": 23, "percent_of_heat": 1.1}], "heat_capacity_weighted_anharmonic_linewidth_percent_of_frequency": 6.2, "cubic_forces_at_classical_thermal_displacements_percent_of_harmonic": 20, "four_phonon_percent_of_heat_carrying_phonons_scattering": 13, "tunnelling_percent_of_conductivity": 26}, "structure": {"cell": {"a": 6.097, "b": 10.448, "c": 3.916}, "sites": [["Ba", "2a", 0, 0, 0], ["Ta", "4h", 0.0514, 0.3502, 0.5], ["O", "4g", 0.0862, 0.3473, 0], ["O", "4h", 0.1185, 0.8027, 0.5], ["O", "4h", 0.1959, 0.5359, 0.5]], "relaxed_in": "r²SCAN", "starting_structure": "a guess, made by putting other elements into another crystal's structure, and relaxing or resizing it with learned potentials"}, "ground_state": {"method": "r²SCAN", "program": "dft", "energy_above_hull_meV_per_atom": 0, "magnetic_order": "none"}, "notes_on_the_results": {"notes": ["The conductivity would be 12% higher without four-phonon scattering, and 2% lower in the relaxation-time approximation.", "Our own correction for the longest sound waves, which phono3py's mesh samples poorly, gives 6% of the conductivity.", "Tunnelling isn't calculated again for the mean values without four-phonon scattering, with one isotope of each element and in grains, but is held at 0.70 W/(m K).", "By the fitted force constants, the lowest optical mode at Γ is 56 cm⁻¹, moving the atoms mostly along c, with 82% of its kinetic energy on Ta and 15% on Ba; and the lowest mode of the waves that double the cell, at q = (1/2, 1/2, 1/2), is 25 cm⁻¹, with 80% of its kinetic energy on Ba and 19% on O (10% on O1). Under 40 cm⁻¹ the fit can be off by tens of cm⁻¹, and can hide a weak instability.", "At 600 K its phonons are strongly damped. Heat then also shifts their frequencies, which is left out, and can change the value by a third or more.", "A separate calculation of its harmonic spectrum, by frozen waves, found no imaginary mode at its own wavevectors."]}, "run_times": {"this_property": ["Drawing of randomly displaced supercells: 2 s on 4 vCPUs (Intel Xeon).", "r²SCAN single point, 66 runs: from 8 s (72 atoms, 4 k-points) to 24 s (90 atoms, 8 k-points) on 16 vCPUs (AMD EPYC), summing to 14 min.", "r²SCAN single point, 16 runs: from 18 s (54 atoms, 4 k-points) to 34 s (90 atoms, 2 k-points) on 4 vCPUs (AMD EPYC), summing to 7.6 min.", "r²SCAN DFPT permittivity and Born charges with their ground state (18 atoms, 40 k-points, further k-points of its own for the field's response): 17 s on 16 vCPUs (AMD EPYC).", "phono3py and FourPhonon, phonon Boltzmann transport with three-phonon scattering and randomly sampled four-phonon processes, after a fit of force constants to given forces (18 atoms, 385 three-phonon q-points): 3.7 min on 16 vCPUs (AMD EPYC).", "Together these used 5.3 vCPU-hours."]}}